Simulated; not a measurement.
{"formula": "Zn4Ta2O9", "space_group": "Pbcn", "property": "Bader charges", "method": {"name": "r²SCAN, with Bader's analysis of the density", "program": "our DFT code", "known_error": "In our tests on over 100 crystals, our DFT code's and VASP's mean charges of an element differed by 0.01 e in the median, and by about 0.3 e at most, in perchlorates, where our DFT code's match a calculation with all the electrons."}, "notes": ["Sites are numbered by element in the order of the structure's list, and are given only where an element's atoms differ by 0.05 e or more.", "A Bader charge is not an oxidation state: in a salt it's usually smaller, and in an alloy it also counts how the atoms share the space.", "Our own script averages the atoms' charges, and gives any maximum of the density on a bond between two like atoms of a non-metal or metalloid to those atoms.", "The values leave out spin–orbit coupling.", "The remaining notes are on the crystal's structure and ground state.", "In a wide-gap oxide of Ti, V, Nb, Ta, Mo or W, the gap in r²SCAN is typically 0 to 15% below the measured edge of absorption, by our tests."], "values": {"mean_charges_e": {"Zn": 1.39, "Ta": 2.97, "O": -1.28}, "charges_of_unlike_sites_e": {"O1": -1.32, "O2": -1.26, "O3": -1.31, "O4": -1.29, "O5": -1.22}, "mean_basin_volumes_Å3": {"Zn": 8.8, "Ta": 9.4, "O": 12.3}}, "structure": {"cell": {"a": 8.936, "b": 5.156, "c": 14.336}, "sites": [["Zn", "8d", 0.163, 0.0037, 0.0016], ["Zn", "8d", 0.1647, 0.003, 0.8001], ["Ta", "8d", 0.0191, 0.4988, 0.1422], ["O", "4c", 0, 0.7823, 0.25], ["O", "8d", 0.0069, 0.1702, 0.4147], ["O", "8d", 0.1437, 0.3547, 0.2496], ["O", "8d", 0.1603, 0.3255, 0.9038], ["O", "8d", 0.1675, 0.3413, 0.5733]], "relaxed_in": "r²SCAN", "starting_structure": "a calculated one from the Alexandria database"}, "ground_state": {"method": "r²SCAN", "program": "our DFT code", "energy_above_hull_meV_per_atom": 34, "magnetic_order": "none"}, "run_times": {"this_property": ["Our DFT code, r²SCAN single point with Bader charges (60 atoms, 60 k-points): 27 s on 16 vCPUs (AMD EPYC)."]}}